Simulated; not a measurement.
{"series": "Splitting the dimer of M(OH), in the gas", "what_changes": "the central atom, M", "about": "These values are gathered from the members' own records, and the series may have further members that aren't given here. A pair of members is compared in the methods that have both. The methods disagree on it if two put it in opposite orders, each by more than any stated margin, and it's otherwise too close to tell if one is within that margin. Signs are counted likewise. A percentage is null where the mean size is within the margin. Agreement between methods doesn't show that they're right.", "quantities": [{"quantity": "the reaction's enthalpy at 298 K, in kJ/mol", "methods_and_checks": ["Single points, in Gaussian bases, on PBE0-D3(BJ) structures, with shared vibrational and spin–orbit terms. CCSD(T) is in a triple-zeta basis, with MP2's correction to quadruple zeta. A member may never have been made. The check that follows covers only the members that are marked as within it. On 20 measured enthalpies of splitting dimers (halides of Li, Na, K, Al, Ga, In, Sn and Fe, and Al2Me6), ωB97M-V is off by a mean of 5 kJ/mol (3.1%), and passes the marks that were set beforehand."], "members": [{"member": "Li(OH)", "note": "The dimer is bridged by 2 OH.", "ωB97M-V": 254.2, "PBE0-D3(BJ)": 257.4, "r²SCAN-D4": 256.4, "ωB97M(2)": 255.4, "CCSD(T)": 258.0}, {"member": "Cu(OH)", "note": "The dimer is bridged by 1 OH. ωB97M-V's reaction energy is 29 kJ/mol below CCSD(T)'s 226 (both electronic), so the main value is unsure. CCSD(T) is unsure for Cu(OH), whose T1 diagnostic is 0.041.", "ωB97M-V": 189.4, "PBE0-D3(BJ)": 195.8, "r²SCAN-D4": 222.9, "ωB97M(2)": 212.0, "CCSD(T)": 218.5}, {"member": "Ag(OH)", "note": "The dimer is bridged by 2 OH.", "ωB97M-V": 179.0, "PBE0-D3(BJ)": 163.5, "r²SCAN-D4": 170.7, "ωB97M(2)": 179.3, "CCSD(T)": 174.4}, {"member": "Ga(OH)", "note": "The dimer is bridged by 2 OH.", "ωB97M-V": 112.2, "PBE0-D3(BJ)": 112.0, "r²SCAN-D4": 120.2, "ωB97M(2)": 111.4, "CCSD(T)": 111.4}, {"member": "In(OH)", "note": "The dimer is bridged by 2 OH.", "ωB97M-V": 153.4, "PBE0-D3(BJ)": 147.5, "r²SCAN-D4": 158.6, "ωB97M(2)": 153.1, "CCSD(T)": 152.0}], "agreement": {"margin": 4.0, "all methods": {"on_each_member's_sign": {"agree": 5, "disagree": 0}, "on_each_pair's_order": {"agree": 10, "disagree": 0}}, "PBE0-D3(BJ) against ωB97M-V": {"on_each_member's_sign": {"agree": 5, "disagree": 0}, "on_each_pair's_order": {"agree": 10, "disagree": 0}, "mean_difference": -2.4, "mean_absolute_difference_as_percent_of_the_mean_size": 3.5, "mean_absolute_difference_in_changes_between_members_as_percent_of_their_mean_size": 16.5}, "r²SCAN-D4 against ωB97M-V": {"on_each_member's_sign": {"agree": 5, "disagree": 0}, "on_each_pair's_order": {"agree": 10, "disagree": 0}, "mean_difference": 8.12, "mean_absolute_difference_as_percent_of_the_mean_size": 6.4, "mean_absolute_difference_in_changes_between_members_as_percent_of_their_mean_size": 27.9}, "ωB97M(2) against ωB97M-V": {"on_each_member's_sign": {"agree": 5, "disagree": 0}, "on_each_pair's_order": {"agree": 10, "disagree": 0}, "mean_difference": 4.6, "mean_absolute_difference_as_percent_of_the_mean_size": 2.8, "mean_absolute_difference_in_changes_between_members_as_percent_of_their_mean_size": 15.1}, "CCSD(T) against ωB97M-V": {"on_each_member's_sign": {"agree": 5, "disagree": 0}, "on_each_pair's_order": {"agree": 10, "disagree": 0}, "mean_difference": 5.22, "mean_absolute_difference_as_percent_of_the_mean_size": 4.5, "mean_absolute_difference_in_changes_between_members_as_percent_of_their_mean_size": 22.7}}}]}